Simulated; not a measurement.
{"material": "P6₃/mmc ZrNi₃(0001) on R-3m Pt₃Te₄(0001)", "family": "joints between two conductors", "design": {"substrate": "Pt3Te4", "film": "ZrNi3", "fit": 1}, "method": "One abrupt interface between two stoichiometric slabs in vacuum, at 0 K, with the film strained to the substrate. Indices are on the axes of each space group's standard setting. Each crystal was relaxed beforehand in r²SCAN+rVV10 in VASP. The learned potential PET-MAD ranked its faces and endings, and with D3 chose the arrangement, and but for magnetic metals and some other magnets set the film's thinning and inner displacements and each slab's far face, which DFT holds as they are. r²SCAN+rVV10 in our DFT code (PAW, 480 eV, dipole correction) relaxed up to 6 Å on each side of the interface, and the same atoms of each slab alone, for up to three pairs of endings. The values are those of the pair with the highest work of separation less the cost of its two cuts, which is the potential's less what the bare slabs gain in DFT.", "check_against_measurements": {"summary": "The works were compared with published values for 30 pairs. The 6 pairs of solid elements, whose values rest on estimated surface energies, were 0.27 J/m² off (root mean square), but the 24 of a metal on a carbide, nitride or boride, mostly measured as liquid drops and then raised by 28% (the median by which the solid metals' calculated surface energies exceed their liquids' measured surface tensions), were 1.3 J/m² too high on average, and their differences hardly beat predicting none (1.15 against 1.26 J/m²). The work functions of 41 faces, nearly all of elements, were 0.31 eV off, and 0.11 eV too low on average. Works between other compounds, and the distance, are unchecked. About a fifth of the library was added after this comparison: most of its magnets, ordered alloys and semimetals, every crystal of over 24 atoms, and those with Pr, Nd or a noble gas.", "properties": {"work of separation": {"bar": "missed, with an error in a change of 1.18 J/m², against a bar of 0.45 and 1.44 for predicting no change", "least_change_taken_as_resolved": "1.45 J/m²"}, "contact potential": {"bar": "missed, with an error in a change of 0.41 eV, against a bar of 0.30 and 0.82 for predicting no change", "least_change_taken_as_resolved": "0.45 eV"}}}, "warnings": ["Nothing tests how far the two crystals would react in time, or whether this interface could be grown. Other faces, endings or oxygen contents can give very different values."], "substrate": {"formula": "Pt3Te4", "space_group": "R-3m", "lattice_lengths_A": [3.997, 3.997, 36.232], "face": "(0001)", "cells_in_the_ending": 1, "outer_planes_before_relaxing": "Te, Pt at 1.2 Å, Pt at 2.7 Å", "on_the_relaxed_bare_face": "each element's outermost atom lies at a depth of 0.0 Å for Te and 1.2 Å for Pt", "bare_work_function_eV": 4.77}, "film": {"formula": "ZrNi3", "space_group": "P6_3/mmc", "lattice_lengths_A": [5.248, 5.248, 4.263], "face": "(0001)", "cells_in_the_ending": 1, "outer_planes_before_relaxing": "ZrNi₃, ZrNi₃ at 2.1 Å", "on_the_relaxed_bare_face": "each element's outermost atom lies at a depth of 0.0 Å for Zr and 0.0 Å for Ni", "note": "The lattice lengths are the unstrained crystal's, and the bare levels the strained film's.", "bare_work_function_eV": 4.7}, "fit": "4 cells of ZrNi₃(0001) on 7 of Pt₃Te₄(0001), with [1-210] along [41-50], in 96.8 Å² and 145 atoms; the film is strained by +0.8% and +0.8% in the plane and −0.6% along its normal", "values": {"work_of_separation_J_per_m2": 1.98, "shortest_distance_across_A": 2.43, "contact_potential_eV": -0.07}, "standard_errors": {}, "definitions": {"work_of_separation_J_per_m2": "The energy to part the interface into two relaxed slabs, with the film still strained.", "shortest_distance_across_A": "The shortest distance between an atom of the substrate and one of the film.", "contact_potential_eV": "The film's work function less the substrate's, on the bare faces that join."}, "search": ["the learned potential PET-MAD, with D3's dispersion, relaxed 32 placings of 2 pairs of endings, and has a work of separation of 2.13 J/m² for this one", "Pt₃Te₄ ends, before relaxing and in one cell of its face, in Te, Pt at 1.2 Å, Pt at 2.7 Å", "ZrNi₃ ends, before relaxing and in one cell of its face, in ZrNi₃, ZrNi₃ at 2.1 Å"], "other_endings": ["in the same DFT with Pt₃Te₄ ending in Te, Pt at 1.4 Å, Te at 2.8 Å, which ranks 0.21 J/m² behind: contact potential +0.04 eV and work of separation 1.77 J/m², with a bare work function of 4.66 eV for Pt₃Te₄ and Ni–Te nearest across (its joined cell's furthest atom, of Te, moved 0.31 Å)"], "bonding": "shortest distance across 2.43 Å (Ni–Te, the film's atom first); contacts within 1.17 times their covalent radii and 0.7 Å of both atoms' shortest: Ni–Te 11.4 per nm² at 2.43–3.05 Å, Zr–Te 3.1 per nm² at 2.81–2.85 Å", "structure": {"cell_A": [[-1.998, 10.384, 0.0], [-7.994, -6.923, 0.0], [0.0, 0.0, 35.84]], "symbols": "Te Pt Te Te Pt Pt Te Te Pt Te Te Pt Pt Te Te Pt Te Te Pt Pt Te Te Pt Te Te Pt Pt Te Te Pt Te Te Pt Pt Te Te Pt Te Te Pt Pt Te Te Pt Te Te Pt Pt Te Zr Ni Ni Ni Zr Ni Ni Ni Zr Ni Ni Ni Zr Ni Ni Ni Zr Ni Ni Ni Zr Ni Ni Ni Zr Ni Ni Ni Zr Ni Ni Ni Zr Ni Ni Ni Zr Ni Ni Ni Zr Ni Ni Ni Zr Ni Ni Ni Zr Ni Ni Ni Zr Ni Ni Ni Zr Ni Ni Ni Zr Ni Ni Ni Zr Ni Ni Ni Zr Ni Ni Ni Zr Ni Ni Ni Zr Ni Ni Ni Zr Ni Ni Ni Zr Ni Ni Ni Zr Ni Ni Ni Zr Ni Ni Ni", "substrate_atoms": 49, "positions_from_the_learned_potential_A": [[-6.01, -1.16, 6.78], [-4.01, -2.31, 8.18], [-4.01, -0.0, 9.57], [-5.99, -1.16, 12.38], [-4.01, -2.32, 13.6], [-6.06, -3.45, 15.07], [-5.96, -1.13, 16.51], [-8.01, 2.3, 6.78], [-6.01, 1.15, 8.18], [-6.01, 3.46, 9.57], [-7.94, 2.33, 12.31], [-5.96, 1.14, 13.58], [-7.94, 0.05, 15.04], [-7.98, 2.52, 16.17], [-4.01, 2.3, 6.78], [-2.01, 1.15, 8.18], [-2.01, 3.46, 9.57], [-4.02, 2.3, 12.25], [-2.04, 1.13, 13.49], [-3.96, -0.05, 15.05], [-4.02, 2.29, 16.21], [-6.01, 5.76, 6.78], [-4.01, 4.61, 8.18], [-4.01, 6.92, 9.57], [-5.99, 5.8, 12.26], [-3.99, 4.62, 13.45], [-5.96, 3.51, 14.91], [-6.0, 5.79, 16.19], [-8.01, -4.62, 6.78], [-8.01, 4.61, 8.18], [-6.01, -3.46, 9.57], [-8.03, -4.58, 12.32], [-7.99, 4.67, 13.49], [-0.0, -0.0, 14.83], [-8.18, -4.7, 16.19], [-2.01, 5.76, 6.78], [-8.01, -2.31, 8.18], [-8.01, -0.0, 9.57], [-1.96, 5.76, 12.25], [-7.99, -2.28, 13.59], [-2.06, 3.47, 14.91], [-1.93, 5.77, 16.21], [-2.01, -1.16, 6.78], [-2.01, 8.07, 8.18], [-0.01, -0.0, 9.57], [-2.0, -1.2, 12.32], [-1.94, 8.05, 13.49], [-3.95, 6.86, 14.92], [-1.82, -1.28, 16.2], [-2.9, 7.6, 29.06], [-8.4, -0.21, 29.04], [-8.9, 2.42, 29.04], [-6.38, 1.55, 29.04], [-7.89, 1.25, 26.97], [-2.36, 9.13, 26.99], [-1.83, 6.37, 26.99], [-4.49, 7.29, 26.99], [-2.89, 7.6, 24.88], [-8.43, -0.3, 24.86], [-8.97, 2.5, 24.86], [-6.28, 1.56, 24.86], [-7.9, 1.25, 22.75], [-2.36, 9.16, 22.75], [-1.83, 6.36, 22.76], [-4.5, 7.29, 22.76], [-2.9, 7.6, 20.66], [-8.46, -0.36, 20.67], [-8.99, 2.5, 20.61], [-6.29, 1.57, 20.64], [-7.95, 1.16, 18.65], [-2.43, 9.09, 18.5], [-1.85, 6.32, 18.6], [-4.41, 7.36, 18.54], [-5.89, -1.05, 29.06], [-3.4, -1.94, 29.04], [-3.91, 0.69, 29.04], [-1.38, -0.18, 29.04], [-2.9, -0.48, 26.97], [-5.36, 0.48, 26.99], [-4.83, -2.28, 26.99], [-7.49, -1.36, 26.99], [-5.89, -1.05, 24.88], [-3.43, -2.03, 24.86], [-3.97, 0.77, 24.86], [-1.28, -0.17, 24.86], [-2.89, -0.47, 22.75], [-5.36, 0.51, 22.77], [-4.81, -2.31, 22.77], [-7.52, -1.38, 22.77], [-5.89, -1.06, 20.72], [-3.42, -2.01, 20.64], [-4.0, 0.8, 20.66], [-1.28, -0.14, 20.6], [-2.95, -0.37, 18.62], [-5.44, 0.41, 18.57], [-4.83, -2.19, 18.59], [-7.42, -1.4, 18.6], [-1.9, 2.41, 29.06], [-7.4, -5.4, 29.04], [-7.9, -2.77, 29.04], [-5.38, -3.65, 29.04], [-6.89, -3.94, 26.97], [-1.37, 3.94, 26.99], [-0.83, 1.18, 26.99], [-3.49, 2.1, 26.99], [-1.9, 2.41, 24.88], [-7.43, -5.49, 24.86], [-7.97, -2.7, 24.86], [-5.28, -3.63, 24.86], [-6.89, -3.95, 22.76], [-1.36, 3.95, 22.75], [-0.82, 1.17, 22.75], [-3.5, 2.11, 22.76], [-1.89, 2.41, 20.65], [-7.41, -5.48, 20.59], [-7.95, -2.74, 20.62], [-5.25, -3.63, 20.65], [-6.77, -3.94, 18.55], [-1.35, 3.84, 18.53], [-0.83, 1.25, 18.51], [-3.54, 2.14, 18.6], [-6.89, 4.14, 29.06], [-4.4, 3.25, 29.04], [-4.9, 5.88, 29.04], [-2.38, 5.01, 29.04], [-3.9, 4.71, 26.97], [-6.36, 5.67, 26.99], [-5.83, 2.91, 26.99], [-8.49, 3.83, 26.99], [-6.89, 4.14, 24.88], [-4.43, 3.16, 24.86], [-4.97, 5.96, 24.86], [-2.28, 5.02, 24.86], [-3.89, 4.71, 22.77], [-6.35, 5.68, 22.76], [-5.82, 2.9, 22.76], [-8.5, 3.83, 22.75], [-6.9, 4.13, 20.65], [-4.43, 3.22, 20.62], [-4.93, 5.94, 20.62], [-2.33, 4.99, 20.62], [-3.9, 4.72, 18.49], [-6.31, 5.68, 18.59], [-5.92, 2.94, 18.53], [-8.43, 3.79, 18.5]], "relaxed_positions_A": [[-6.01, -1.16, 6.78], [-4.01, -2.31, 8.18], [-4.01, -0.0, 9.57], [-5.98, -1.15, 12.37], [-4.01, -2.31, 13.59], [-6.06, -3.44, 15.08], [-5.96, -1.11, 16.51], [-8.01, 2.3, 6.78], [-6.01, 1.15, 8.18], [-6.01, 3.46, 9.57], [-7.92, 2.34, 12.31], [-5.96, 1.16, 13.56], [-7.93, 0.08, 15.06], [-7.95, 2.59, 16.18], [-4.01, 2.3, 6.78], [-2.01, 1.15, 8.18], [-2.01, 3.46, 9.57], [-4.01, 2.3, 12.22], [-2.05, 1.14, 13.48], [-3.95, -0.04, 15.07], [-4.02, 2.31, 16.21], [-6.01, 5.76, 6.78], [-4.01, 4.61, 8.18], [-4.01, 6.92, 9.57], [-6.0, 5.82, 12.24], [-3.99, 4.63, 13.4], [-5.95, 3.54, 14.88], [-5.99, 5.82, 16.17], [-8.01, -4.62, 6.78], [-8.01, 4.61, 8.18], [-6.01, -3.46, 9.57], [-8.03, -4.56, 12.31], [-8.0, 4.7, 13.47], [0.0, 0.03, 14.82], [-8.22, -4.67, 16.19], [-2.01, 5.76, 6.78], [-8.01, -2.31, 8.18], [-8.01, -0.0, 9.57], [-1.95, 5.78, 12.25], [-7.99, -2.26, 13.57], [-2.07, 3.49, 14.89], [-1.93, 5.78, 16.2], [-2.01, -1.16, 6.78], [-2.01, 8.07, 8.18], [-0.01, -0.0, 9.57], [-2.01, -1.19, 12.32], [-1.93, 8.07, 13.48], [-3.94, 6.86, 14.9], [-1.79, -1.31, 16.19], [-2.9, 7.59, 29.06], [-8.4, -0.22, 29.03], [-8.91, 2.41, 29.03], [-6.39, 1.54, 29.03], [-7.9, 1.24, 26.96], [-2.37, 9.12, 26.98], [-1.84, 6.36, 26.99], [-4.5, 7.28, 26.98], [-2.9, 7.59, 24.87], [-8.44, -0.31, 24.86], [-8.98, 2.49, 24.86], [-6.29, 1.55, 24.86], [-7.91, 1.24, 22.76], [-2.37, 9.14, 22.74], [-1.84, 6.35, 22.75], [-4.51, 7.28, 22.75], [-2.91, 7.6, 20.66], [-8.46, -0.34, 20.66], [-8.99, 2.47, 20.6], [-6.32, 1.56, 20.63], [-7.96, 1.13, 18.59], [-2.44, 9.07, 18.52], [-1.86, 6.32, 18.59], [-4.42, 7.35, 18.53], [-5.9, -1.06, 29.06], [-3.41, -1.95, 29.03], [-3.91, 0.68, 29.03], [-1.39, -0.19, 29.03], [-2.91, -0.49, 26.96], [-5.37, 0.47, 26.98], [-4.84, -2.29, 26.99], [-7.5, -1.37, 26.98], [-5.9, -1.06, 24.87], [-3.44, -2.04, 24.86], [-3.98, 0.76, 24.86], [-1.29, -0.18, 24.86], [-2.9, -0.48, 22.76], [-5.37, 0.5, 22.76], [-4.82, -2.31, 22.76], [-7.52, -1.38, 22.76], [-5.9, -1.06, 20.72], [-3.43, -2.01, 20.62], [-4.0, 0.78, 20.66], [-1.31, -0.16, 20.6], [-2.97, -0.38, 18.58], [-5.44, 0.39, 18.59], [-4.87, -2.2, 18.6], [-7.42, -1.4, 18.6], [-1.91, 2.4, 29.06], [-7.41, -5.41, 29.03], [-7.91, -2.78, 29.03], [-5.39, -3.66, 29.03], [-6.9, -3.95, 26.96], [-1.37, 3.93, 26.98], [-0.84, 1.17, 26.99], [-3.5, 2.09, 26.98], [-1.9, 2.4, 24.87], [-7.44, -5.5, 24.86], [-7.98, -2.71, 24.86], [-5.29, -3.64, 24.86], [-6.9, -3.96, 22.76], [-1.37, 3.94, 22.75], [-0.83, 1.16, 22.74], [-3.51, 2.1, 22.75], [-1.9, 2.4, 20.66], [-7.41, -5.49, 20.59], [-7.96, -2.75, 20.62], [-5.26, -3.64, 20.65], [-6.79, -3.95, 18.55], [-1.36, 3.83, 18.54], [-0.85, 1.24, 18.53], [-3.53, 2.12, 18.59], [-6.9, 4.13, 29.06], [-4.41, 3.24, 29.03], [-4.91, 5.87, 29.03], [-2.39, 5.0, 29.03], [-3.9, 4.71, 26.96], [-6.37, 5.66, 26.98], [-5.84, 2.9, 26.99], [-8.49, 3.82, 26.98], [-6.9, 4.13, 24.87], [-4.44, 3.15, 24.86], [-4.98, 5.95, 24.86], [-2.29, 5.02, 24.86], [-3.91, 4.7, 22.76], [-6.36, 5.67, 22.75], [-5.83, 2.9, 22.75], [-8.51, 3.81, 22.74], [-6.91, 4.12, 20.65], [-4.45, 3.2, 20.62], [-4.94, 5.93, 20.61], [-2.33, 4.98, 20.62], [-3.9, 4.7, 18.5], [-6.32, 5.67, 18.58], [-5.93, 2.93, 18.54], [-8.43, 3.79, 18.53]], "largest_force_eV_per_A": 0.012}, "run_times": ["structure search with the learned potential PET-MAD and D3 (145 atoms): 210 s on 16 vCPUs (Intel Xeon).", "r²SCAN+rVV10 relaxation of a slab in our DFT code, 5 runs (49 to 145 atoms): 53 to 559 s each on 16 vCPUs (Intel Xeon).", "r²SCAN+rVV10 single point of a slab in our DFT code, 5 runs (49 to 145 atoms): 75 to 770 s each on 16 vCPUs (Intel Xeon)."]}